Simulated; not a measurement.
{"formula": "CsLiSO4", "space_group": "Pnma", "property": "relaxed structure and ground state", "method": {"name": "rVV10", "program": "VASP 6.6.1", "in_general": "The crystal is relaxed with density functional theory in VASP, a plane-wave PAW code, using rVV10, a nonlocal van der Waals functional, with spin. DFT starts from a learned potential's guess (PET-MAD or PET-OMat) where that lies near the starting structure, and from the starting structure too where the guess goes far. A few collinear magnetic orders are tried wherever a moment survives, and the relaxation keeps the starting symmetry unless such an order lowers it. All this is at 0 K, for perfectly ordered crystals, without zero-point energy, spin–orbit coupling or a Hubbard U. VASP gives the energies, forces and stresses, and our own optimiser moves the atoms and the cell, with the stress corrected for the finite cutoff."}, "structure": {"cell": {"a": 8.565, "b": 5.456, "c": 9.606}, "sites": [["Cs", "4c", 0.0022, 0.25, 0.2203], ["Li", "4c", 0.3181, 0.25, 0.9185], ["S", "4c", 0.213, 0.25, 0.5792], ["O", "4c", 0.0391, 0.25, 0.5735], ["O", "4c", 0.2663, 0.25, 0.7275], ["O", "8d", 0.2237, 0.5263, 0.0074]], "relaxed_in": "rVV10", "starting_structure": "a measured one from the Crystallography Open Database", "before_relaxation": {"space_group": "Pnma", "cell": {"a": 8.82, "b": 5.456, "c": 9.456}, "sites": [["Cs", "4c", 0.0015, 0.25, 0.2157], ["Li", "4c", 0.331, 0.25, 0.916], ["S", "4c", 0.204, 0.25, 0.5831], ["O", "4c", 0.0412, 0.25, 0.594], ["O", "4c", 0.2632, 0.25, 0.726], ["O", "8d", 0.2391, 0.5325, 0.0101]]}}, "values": {"volume_Å3_per_atom": 16.03, "density_g_per_cm3": 3.49, "formation_energy_eV_per_atom": -1.985, "band_gap_eV": 5.1, "least_direct_gap_eV": 5.1, "magnetic_order": "none"}, "measured": ["Measured at an unlisted temperature: a = 8.820 Å, b = 5.456 Å and c = 9.456 Å (Doklady Akademii Nauk SSSR 247, 1384, 1979; COD 1530212). The relaxed volume is 1.4% smaller. In the measured cell, the relaxed fractional coordinates put every atom within 0.20 Å of its measured place. One S atom's 4 nearest O in the measured crystal lie at a mean of 1.45 Å, and in the relaxed one the same atoms lie at a mean of 1.50 Å. Either the calculation or the measurement may be at fault, since published coordinates are often much less sure than the cell."], "notes_on_the_results": {"notes": ["Relaxed CsLiSO₄: space group Pnma, 28 atoms in the primitive cell, 16.03 Å³ per atom, 3.49 g/cm³", "Neighbours: Cs has 11 O at 3.16 to 3.60 Å [4 more O at 3.82 to 3.85 Å]. Li has 4 O (2 at 1.89 and 2 at 1.91 Å) [LiO₄ tetrahedron, angles 104 to 114°]. S has 4 O (1 at 1.49 and 3 at 1.50 Å). O1 has 1 S at 1.49 Å, 1 Li at 1.89 Å and 3 Cs (2 at 3.39 and 1 at 3.41 Å). O2 has 1 S at 1.50 Å, 1 Li at 1.89 Å and 4 Cs (2 at 3.37 and 2 at 3.60 Å). O3 has 1 S at 1.50 Å, 1 Li at 1.91 Å and 2 Cs at 3.16 and 3.17 Å. The shortest Cs–Li distance is 3.67 Å and Cs–S 3.80 Å.", "DFT ends in this structure both from the starting structure and from a learned potential's guess.", "Formation energy: −1.985 eV per atom, from bcc Cs (space group Im-3m), bcc Li (space group Im-3m), orthorhombic S₈ (space group Fddd) and O₂ molecules.", "Magnetism: no moments survive from a start with parallel spins.", "Band gap (rVV10): 5.10 eV, direct, at Γ."]}, "run_times": {"this_calculation": ["The learned potential PET-MAD, first guess at the structure, which DFT may not use (28 atoms): 19 s on 4 vCPUs (Intel Xeon).", "VASP, rVV10 single point, 3 runs (28 atoms): from 86 s (12 k-points, spin-polarised, light settings) to 3.0 min (54 k-points) on 32 vCPUs (Intel Xeon), summing to 6.0 min.", "The learned potential PET-OMat, finite-difference Hessian to precondition DFT's relaxation, 2 runs (28 atoms): 12 s each on 4 vCPUs (AMD EPYC).", "VASP, rVV10 relaxation, 2 runs (28 atoms, 12 k-points): 4.0 min (4 steps) and 4.5 min (5 steps) on 32 vCPUs.", "VASP, rVV10 single point with band energies (28 atoms, 24 k-points, bands at 39 k-points): 3.8 min on 32 vCPUs (Intel Xeon).", "Together these used 9.8 vCPU-hours."]}}